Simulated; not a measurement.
{"formula": "LaP2", "space_group": "Cc", "property": "electric field gradients and quadrupole couplings", "method": {"name": "r²SCAN", "program": "dft", "known_error": "In our tests on 74 crystals, 83 quadrupole couplings of various elements lay typically 10% from the measured ones, and within 25% four times in five, though small ones can be far off."}, "notes": ["The gradients are for atoms at rest. Vzz is the tensor's principal value of largest size. A coupling is the size of eQVzz/h, for the isotope's tabulated quadrupole moment Q (Stone, IAEA, INDC(NDS)-0833, 2021). A site's number counts its element's sites in the structure's order."], "caution": "Some of these results are doubtful; see the notes after them.", "values": {"sites": {"La1": {"Vzz_1e21_V_per_m2": 7.98, "asymmetry": 0.75, "Vzz_axis": "at 90° to its shortest bond (to P)", "isotope": "139La", "quadrupole_coupling_size_MHz": 39.8, "highest_NQR_line_MHz": 8.0}, "La2": {"Vzz_1e21_V_per_m2": 5.89, "asymmetry": 0.77, "Vzz_axis": "at 47° to its shortest bond (to P)", "isotope": "139La", "quadrupole_coupling_size_MHz": 29.3, "highest_NQR_line_MHz": 5.88}, "La3": {"Vzz_1e21_V_per_m2": -2.83, "asymmetry": 0.35, "Vzz_axis": "at 37° to its shortest bond (to P)", "isotope": "139La", "quadrupole_coupling_size_MHz": 14.1, "highest_NQR_line_MHz": 2.99}, "La4": {"Vzz_1e21_V_per_m2": 5.42, "asymmetry": 0.9, "Vzz_axis": "at 80° to its shortest bond (to P)", "isotope": "139La", "quadrupole_coupling_size_MHz": 27.0, "highest_NQR_line_MHz": 5.28}, "P1": {"Vzz_1e21_V_per_m2": 8.62, "asymmetry": 0.31}, "P2": {"Vzz_1e21_V_per_m2": 8.12, "asymmetry": 0.01}, "P3": {"Vzz_1e21_V_per_m2": 8.81, "asymmetry": 0.87}, "P4": {"Vzz_1e21_V_per_m2": -11.3, "asymmetry": 0.92}, "P5": {"Vzz_1e21_V_per_m2": -11.2, "asymmetry": 0.47}, "P6": {"Vzz_1e21_V_per_m2": 9.32, "asymmetry": 0.08}, "P7": {"Vzz_1e21_V_per_m2": -10.7, "asymmetry": 0.55}, "P8": {"Vzz_1e21_V_per_m2": 8.91, "asymmetry": 0.22}}}, "structure": {"cell": {"a": 12.598, "b": 14.035, "c": 8.88, "beta": 134.65}, "sites": [["La", "4a", 0, 0.0376, 0], ["La", "4a", 0.1034, 0.4572, 0.9107], ["La", "4a", 0.1765, 0.2279, 0.7529], ["La", "4a", 0.3802, 0.1919, 0.5569], ["P", "4a", 0.0638, 0.1332, 0.3556], ["P", "4a", 0.2045, 0.3794, 0.3185], ["P", "4a", 0.2941, 0.129, 0.146], ["P", "4a", 0.3135, 0.0347, 0.9538], ["P", "4a", 0.3213, 0.3722, 0.6551], ["P", "4a", 0.3954, 0.3691, 0.1049], ["P", "4a", 0.4619, 0.2444, 0.3068], ["P", "4a", 0.4651, 0.1152, 0.9607]], "relaxed_in": "r²SCAN", "starting_structure": "a measured one from the Crystallography Open Database"}, "ground_state": {"method": "r²SCAN", "program": "dft", "energy_above_hull_meV_per_atom": 0, "magnetic_order": "none"}, "notes_on_the_results": {"notes": ["Where the asymmetry is near 1, Vzz's sign and axis say little.", "The remaining notes are on the crystal's structure and ground state.", "At its size, the gap in r²SCAN is typically 20 to 40% too narrow, by our tests, and can be under half the real one."]}, "run_times": {"this_property": ["r²SCAN single point with electric field gradients (24 atoms, 75 k-points): 19 s on 16 vCPUs (Intel Xeon)."]}}